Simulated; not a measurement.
{"subject": "A step of wet etching: the B–O bond of B(OH)₂–OSi(OH)₃, attacked in water by HF, with no further water molecules", "context": "The cluster is a free molecule that stands for one site of borosilicate glass, with no lattice to hold it. The etchant is met in dilute HF. Clusters and etchants are crossed systematically, so this needn't be a workable etch, and one step's rate isn't a film's etch rate.", "cluster_smiles": "O[Si](O)(O)[O:2][B:1](O)O", "etchant_smiles": "[FH:3]", "numbered_atoms": "1 is the centre, 2 leaves it, and 3 or an atom like it attacks. Protons on N, O, S and halogens are free to move, so the names are of the starting forms.", "total_charge": 0, "method": {"search": "A learned potential (OrbMol-v2), with a correction for the solvent that we fitted to DFT, searched at random for the complexes, intermediates and saddles, with protons passing directly or by way of the other molecules. It kept only paths on which the named etchant breaks the named bond, though a water may bind the centre too, and which leave the cluster's other bonds whole. So an attack by another of the molecules, on another bond or on a capping group may be faster. Most of that search ran on a quicker network that we taught to copy the potential, which then refined the lowest. All structures are closed shells, so no path by way of radicals, or of the solid's own electrons and holes, was searched.", "structures_and_vibrations": "B3LYP-D4 in PySCF, in a C-PCM continuum of water with SMD's radii (but at least 2 Å for metals), then converged the lowest candidates, followed each saddle downhill to both its ends by relaxations in short steps, and gave the vibrations, by differences of its forces. Its basis is def2-SVP on H to F, and def2-TZVP on heavier atoms without the main groups' f functions, with diffuse functions on N, chalcogens and halogens. Every structure, vibration and energy here is from DFT or beyond. ", "energies": "Final energies are single points by PySCF, in the def2-TZVPD basis with density fitting, in SMD's continuum of water at 25 °C, with SMD18's radii for Br and I and at least 2 Å for each metal. Elements past Kr have def2's scalar-relativistic core potentials, and there is no other relativity, no spin–orbit coupling and no counterpoise correction. The second continuum is C-PCM, with 1.2 times the van der Waals radii (1.32 Å for H, and at least 2.4 Å for metals) and no surface tensions. The values in a vacuum are on the same structures. There most ions with two or more negative charges don't bind their last electrons, which only the basis holds in. CCSD(T) is a composite estimate of its basis limit in a vacuum, with ωB97M-V's solvation energy added: Hartree–Fock in quadruple zeta, MP2's correlation extrapolated from triple and quadruple zeta (both by PySCF), and Psi4's DLPNO-CCSD(T) less its local MP2 in triple zeta, with its normal cut-offs, but for a tight one on pairs and looser ones on triples. The bases are jun-cc-pV(n+d)Z for H, B to F and Al to Cl, cc-pwCVnZ for the d block, and aug-cc-pwCVnZ less its highest diffuse shell for the heavier p block, with core potentials from Cu on. The d block's outer cores and the heavier p block's d shells are correlated, and other cores are frozen. On 14 small reactions of ours, the local approximation was 0.014 eV (0.6% of their mean size) from canonical CCSD(T) on average, and at most 0.04 eV (3%), and bound every complex a little too weakly.", "charges_and_bond_orders": "Charges, Wiberg's bond orders (both in intrinsic atomic orbitals) and frontier levels are ωB97M-V's in SMD. Atoms are numbered by their lines in that point's own structure, and angles are in degrees.", "free_energies": "A free energy adds to each method's energy the zero-point and thermal terms of a rigid rotor and harmonic oscillator, with Grimme's free-rotor entropy for soft modes, at 1 mol/L. Each state is the lowest arrangement that was found for it, with no symmetry number or entropy of conformers, so values are for one bond. Changes of conformer and of hydrogen bonds, the moves of protons away from an intermediate's centre or within the reactants' and products' complexes, and a metal's uptake of water are all taken to be fast.", "barriers_and_rates": "The barrier is the largest rise in free energy along the path, from the separate reactants, their complex, or any intermediate that is reached before that rise's top. B3LYP-D4, with estimated thermal terms, judges which minima off the path are so reached. But where such a minimum seemed deep enough to raise the barrier, and its way in lay within about 30 kJ/mol of that top, ωB97M-V at 25 °C settles it for all methods. Every method's barrier is along the path that is lowest by ωB97M-V, which needn't be its own lowest. Rates are Eyring's, with no tunnelling or recrossing. The continuum is that of pure water at 25 °C at every temperature, which is a rough stand-in for a hot or concentrated bath, and its own entropy is counted in the energy. Bringing molecules together costs a gas's entropy here, so a barrier from the separate reactants probably grows too fast with temperature, by roughly 15 kJ/mol in 100 K, and these rates give no reliable activation energy."}, "known_errors": "These calculations missed their check against measurements, in every method. On 31 measured rates of molecules in water, ωB97M-V's barriers are 13 kJ/mol (17%) off on average, which is over a hundredfold in rate. It orders 49 of 53 clearly different pairs of molecules' rates rightly, but its differences are about as far off as the measured ones are large. Against 19 etch rates of Si, Ge and their compounds, each taken as one site's barrier, it's 27 kJ/mol (30%) off, and orders only 16 of 21 clear pairs rightly, so it doesn't predict selectivities. Its 22 activation energies are 30 kJ/mol (51%) too low on average. No molecule tested an oxidation, fluoride's attack on Si, or any bond of Si or Ge but Si–O, and nothing tested HfO₂, ZrO₂, a low-k film or any III–V compound but AlN. For four reactions of fluoroborates, ωB97M-V's barriers are 16 kJ/mol (17%) off on average. In our own tests, three new searches in place of the one, with an earlier and less thorough way of following them up, moved 102 barriers by 4 kJ/mol (6%) on average, 13 of them by over 10, and by at most 26. Converging and vibrating the structures again in a triple-zeta basis on every atom moved 21 smaller cases' barriers by 1.2 kJ/mol (1.4%) on average, and by at most 4. The forces leave out the grid's response. Adding it, on a finer grid, moved 34 structures' free energies by 0.3 kJ/mol on average (0.4% of a typical barrier), and by at most 3.", "separate_reactants": {"about": "The zero of every level is the cluster alone at 1 mol/L, and the etchant together with its waters at 1 mol/L, each in the continuum.", "cluster": {"centre": "B2", "centre's_charge": 0.99, "centre's_neighbours": [{"atoms": "B2–O4", "group": "O(Si), which leaves", "length_ang": 1.375, "bond_order": 0.94, "charge": -0.89, "hydrogen_bonds_accepted": 0}, {"atoms": "B2–O1", "group": "OH", "length_ang": 1.367, "bond_order": 1.01, "charge": -0.75, "hydrogen_bonds_accepted": 0, "angle_from_the_leaving_atom": 121}, {"atoms": "B2–O3", "group": "OH", "length_ang": 1.369, "bond_order": 1.0, "charge": -0.75, "hydrogen_bonds_accepted": 0, "angle_from_the_leaving_atom": 119}], "highest_filled_eV": -11.565, "lowest_empty_eV": 0.49}, "etchant_with_its_waters": {"molecules": "HF", "highest_filled_eV": -14.328}}, "mechanism": "associative: the centre takes a new group, and the bond breaks afterwards", "lowest_path_found": [{"point": "the reactants' complex", "molecules": "BSiH₅O₆ + HF", "free_energy_at_25_C_kJ_per_mol": {"ωB97M-V": 8.2, "PBE0-D3(BJ)": 3.7, "r²SCAN-D4": 1.8, "LC-ωPBE-D3(BJ)": 8.7, "CCSD(T)": 10.9, "ωB97M-V in C-PCM": 8.7}, "energy_without_thermal_terms_by_ωB97M-V_kJ_per_mol": -31.2, "centre": "B6", "centre's_charge": 1.01, "centre's_neighbours": [{"atoms": "B6–O5", "group": "O(Si), which leaves", "length_ang": 1.36, "bond_order": 0.98, "charge": -0.87, "hydrogen_bonds_accepted": 0}, {"atoms": "B6–O7", "group": "OH", "length_ang": 1.386, "bond_order": 0.92, "charge": -0.69, "hydrogen_bonds_accepted": 1, "angle_from_the_leaving_atom": 120}, {"atoms": "B6–O8", "group": "OH", "length_ang": 1.361, "bond_order": 1.03, "charge": -0.74, "hydrogen_bonds_accepted": 0, "angle_from_the_leaving_atom": 122}]}, {"point": "saddle 1", "what": "Between the two ends of its descents, B6–F9 forms and H15 moves from F9 to O1.", "unstable_mode_per_cm": "321i", "that_mode_mostly_changes": ["F9–H15", "B6–F9", "O1–H15"], "free_energy_at_25_C_kJ_per_mol": {"ωB97M-V": 67.5, "PBE0-D3(BJ)": 66.8, "r²SCAN-D4": 58.7, "LC-ωPBE-D3(BJ)": 65.9, "CCSD(T)": 77.8, "ωB97M-V in C-PCM": 75.0}, "energy_without_thermal_terms_by_ωB97M-V_kJ_per_mol": 33.1, "note": "By ωB97M-V, with the thermal terms, it lies under a neighbouring minimum, and so is no barrier from that side.", "centre": "B6", "centre's_charge": 0.95, "centre's_neighbours": [{"atoms": "B6–O5", "group": "O(Si), which leaves", "length_ang": 1.453, "bond_order": 0.78, "charge": -0.91, "hydrogen_bonds_accepted": 0}, {"atoms": "B6–O7", "group": "OH", "length_ang": 1.41, "bond_order": 0.89, "charge": -0.8, "hydrogen_bonds_accepted": 0, "angle_from_the_leaving_atom": 112}, {"atoms": "B6–O8", "group": "OH", "length_ang": 1.409, "bond_order": 0.9, "charge": -0.8, "hydrogen_bonds_accepted": 0, "angle_from_the_leaving_atom": 115}, {"atoms": "B6–F9", "group": "F", "length_ang": 1.675, "bond_order": 0.43, "charge": -0.51, "hydrogen_bonds_accepted": 1, "angle_from_the_leaving_atom": 102}], "other_changing_bonds": [{"atoms": "O1–H15", "length_ang": 1.097, "bond_order": 0.52}, {"atoms": "F9–H15", "length_ang": 1.288, "bond_order": 0.28}], "other_imaginary_modes_counted_as_real_per_cm": ["17i"]}, {"point": "intermediate 1", "what": "an adduct", "molecules": "BSiH₆O₆F", "free_energy_at_25_C_kJ_per_mol": {"ωB97M-V": 72.1, "PBE0-D3(BJ)": 72.5, "r²SCAN-D4": 66.2, "LC-ωPBE-D3(BJ)": 70.7, "CCSD(T)": 80.3, "ωB97M-V in C-PCM": 83.8}, "energy_without_thermal_terms_by_ωB97M-V_kJ_per_mol": 31.0, "centre": "B6", "centre's_charge": 0.95, "centre's_neighbours": [{"atoms": "B6–O5", "group": "O(Si), which leaves", "length_ang": 1.484, "bond_order": 0.72, "charge": -0.92, "hydrogen_bonds_accepted": 0}, {"atoms": "B6–O7", "group": "OH", "length_ang": 1.423, "bond_order": 0.87, "charge": -0.8, "hydrogen_bonds_accepted": 0, "angle_from_the_leaving_atom": 113}, {"atoms": "B6–O8", "group": "OH", "length_ang": 1.422, "bond_order": 0.87, "charge": -0.8, "hydrogen_bonds_accepted": 0, "angle_from_the_leaving_atom": 113}, {"atoms": "B6–F9", "group": "F", "length_ang": 1.555, "bond_order": 0.54, "charge": -0.51, "hydrogen_bonds_accepted": 1, "angle_from_the_leaving_atom": 104}]}, {"point": "saddle 2", "what": "Between the two ends of its descents, H13 moves from O3 to O7.", "unstable_mode_per_cm": "32i", "that_mode_mostly_changes": ["O7–H13"], "free_energy_at_25_C_kJ_per_mol": {"ωB97M-V": 83.9, "PBE0-D3(BJ)": 88.1, "r²SCAN-D4": 82.5, "LC-ωPBE-D3(BJ)": 84.8, "CCSD(T)": 92.1, "ωB97M-V in C-PCM": 99.4}, "energy_without_thermal_terms_by_ωB97M-V_kJ_per_mol": 39.8, "centre": "B6", "centre's_charge": 0.95, "centre's_neighbours": [{"atoms": "B6–O5", "group": "O(Si), which leaves", "length_ang": 1.51, "bond_order": 0.68, "charge": -0.93, "hydrogen_bonds_accepted": 0}, {"atoms": "B6–O7", "group": "OH", "length_ang": 1.454, "bond_order": 0.8, "charge": -0.81, "hydrogen_bonds_accepted": 0, "angle_from_the_leaving_atom": 107}, {"atoms": "B6–O8", "group": "OH", "length_ang": 1.442, "bond_order": 0.84, "charge": -0.83, "hydrogen_bonds_accepted": 0, "angle_from_the_leaving_atom": 112}, {"atoms": "B6–F9", "group": "F", "length_ang": 1.447, "bond_order": 0.68, "charge": -0.55, "hydrogen_bonds_accepted": 0, "angle_from_the_leaving_atom": 105}], "other_changing_bonds": [{"atoms": "O7–H13", "length_ang": 3.064, "bond_order": 0}]}, {"point": "intermediate 2", "what": "an adduct", "molecules": "BSiH₆O₆F", "free_energy_at_25_C_kJ_per_mol": {"ωB97M-V": 4.7, "PBE0-D3(BJ)": 6.3, "r²SCAN-D4": 0.5, "LC-ωPBE-D3(BJ)": 5.4, "CCSD(T)": 9.2, "ωB97M-V in C-PCM": 8.9}, "energy_without_thermal_terms_by_ωB97M-V_kJ_per_mol": -40.0, "centre": "B6", "centre's_charge": 0.99, "centre's_neighbours": [{"atoms": "B6–O5", "group": "O(Si), which leaves", "length_ang": 1.43, "bond_order": 0.82, "charge": -0.92, "hydrogen_bonds_accepted": 0}, {"atoms": "B6–O7", "group": "OH", "length_ang": 1.408, "bond_order": 0.9, "charge": -0.79, "hydrogen_bonds_accepted": 0, "angle_from_the_leaving_atom": 117}, {"atoms": "B6–O8", "group": "OH₂", "length_ang": 1.641, "bond_order": 0.5, "charge": -0.6, "hydrogen_bonds_accepted": 0, "angle_from_the_leaving_atom": 104}, {"atoms": "B6–F9", "group": "F", "length_ang": 1.407, "bond_order": 0.73, "charge": -0.51, "hydrogen_bonds_accepted": 0, "angle_from_the_leaving_atom": 113}]}, {"point": "saddle 3", "what": "Between the two ends of its descents, B6–O5 breaks and H14 moves from O8 to O5.", "unstable_mode_per_cm": "1509i", "that_mode_mostly_changes": ["O8–H14", "O5–H14"], "free_energy_at_25_C_kJ_per_mol": {"ωB97M-V": 101.9, "PBE0-D3(BJ)": 97.7, "r²SCAN-D4": 91.3, "LC-ωPBE-D3(BJ)": 98.8, "CCSD(T)": 111.4, "ωB97M-V in C-PCM": 105.3}, "energy_without_thermal_terms_by_ωB97M-V_kJ_per_mol": 70.1, "centre": "B6", "centre's_charge": 1.01, "centre's_neighbours": [{"atoms": "B6–O5", "group": "OH(Si), which leaves", "length_ang": 1.594, "bond_order": 0.55, "charge": -0.86, "hydrogen_bonds_accepted": 0}, {"atoms": "B6–O7", "group": "OH", "length_ang": 1.395, "bond_order": 0.93, "charge": -0.78, "hydrogen_bonds_accepted": 0, "angle_from_the_leaving_atom": 115}, {"atoms": "B6–O8", "group": "OH", "length_ang": 1.522, "bond_order": 0.66, "charge": -0.72, "hydrogen_bonds_accepted": 0, "angle_from_the_leaving_atom": 88}, {"atoms": "B6–F9", "group": "F", "length_ang": 1.381, "bond_order": 0.77, "charge": -0.48, "hydrogen_bonds_accepted": 0, "angle_from_the_leaving_atom": 109}], "other_changing_bonds": [{"atoms": "O5–H14", "length_ang": 1.2, "bond_order": 0.4}, {"atoms": "O8–H14", "length_ang": 1.27, "bond_order": 0.35}]}, {"point": "the products' complex", "molecules": "SiH₄O₄ + BH₂O₂F", "free_energy_at_25_C_kJ_per_mol": {"ωB97M-V": -5.3, "PBE0-D3(BJ)": -9.0, "r²SCAN-D4": -11.5, "LC-ωPBE-D3(BJ)": -3.0, "CCSD(T)": -4.6, "ωB97M-V in C-PCM": -3.5}, "energy_without_thermal_terms_by_ωB97M-V_kJ_per_mol": -44.8, "centre": "B6", "centre's_charge": 1.07, "centre's_neighbours": [{"atoms": "B6–O5", "group": "OH(Si), which leaves", "length_ang": 3.558, "bond_order": 0, "charge": -0.88, "hydrogen_bonds_accepted": 1}, {"atoms": "B6–O7", "group": "OH", "length_ang": 1.353, "bond_order": 1.04, "charge": -0.77, "hydrogen_bonds_accepted": 0}, {"atoms": "B6–O8", "group": "OH", "length_ang": 1.353, "bond_order": 1.04, "charge": -0.77, "hydrogen_bonds_accepted": 0}, {"atoms": "B6–F9", "group": "F", "length_ang": 1.36, "bond_order": 0.81, "charge": -0.47, "hydrogen_bonds_accepted": 0}]}], "barrier": {"at_25_C_kJ_per_mol": {"ωB97M-V": 101.9, "PBE0-D3(BJ)": 97.7, "r²SCAN-D4": 91.3, "LC-ωPBE-D3(BJ)": 98.8, "CCSD(T)": 111.4, "ωB97M-V in C-PCM": 105.3}, "range_over_the_methods_kJ_per_mol": 20.1, "that_range_as_percent_of_ωB97M-V's_barrier": 20, "by_ωB97M-V_it_runs": "from the separate reactants to saddle 3", "its_parts_by_ωB97M-V_kJ_per_mol": {"energy_in_a_vacuum": 70.4, "the_continuum": -0.3, "zero_point_energy": -0.5, "thermal_enthalpy": -3.5, "minus_T_times_entropy": 35.7}, "the_same_rise_by_the_structures'_B3LYP-D4_kJ_per_mol": 109.2}, "rates": [{"celsius": 25, "barrier_by_ωB97M-V_kJ_per_mol": 101.9, "log10_of_the_rate_per_second_with_1_mol_per_L_of_etchant": {"ωB97M-V": -5.1, "PBE0-D3(BJ)": -4.3, "r²SCAN-D4": -3.2, "LC-ωPBE-D3(BJ)": -4.5, "CCSD(T)": -6.7, "ωB97M-V in C-PCM": -5.7}, "log10_of_the_dilute_rate_constant_from_the_separate_reactants_by_ωB97M-V_L_per_mol_s": -5.1}, {"celsius": 80, "barrier_by_ωB97M-V_kJ_per_mol": 108.4, "log10_of_the_rate_per_second_with_1_mol_per_L_of_etchant": {"ωB97M-V": -3.2, "PBE0-D3(BJ)": -2.6, "r²SCAN-D4": -1.6, "LC-ωPBE-D3(BJ)": -2.7, "CCSD(T)": -4.6, "ωB97M-V in C-PCM": -3.7}}], "net_reaction": {"about": "That bond's reaction with the neutral reagent, between separate molecules in the continuum with no explicit water, each at 1 mol/L but for water, which is pure. Against eight measured equilibria, ωB97M-V's net reactions are 28 kJ/mol (109%) too favourable for the four in which HF replaces a borate's OH, and 6 (47%) off on average for the rest. Against the NBS tables (Wagman et al., J. Phys. Chem. Ref. Data 11, Suppl. 2, 1982), ωB97M-V in SMD hydrates a lone HF 14 kJ/mol (43%) too weakly, and a water 4 kJ/mol (16%) too strongly, which by itself makes the side with HF too high.", "smiles": "F + OB(O)O[Si](O)(O)O >> OB(O)F + O[Si](O)(O)O", "free_energy_at_25_C_kJ_per_mol": {"ωB97M-V": -24.8, "PBE0-D3(BJ)": -24.6, "r²SCAN-D4": -27.4, "LC-ωPBE-D3(BJ)": -23.5, "CCSD(T)": -23.3, "ωB97M-V in C-PCM": -20.8}, "energy_without_thermal_terms_by_ωB97M-V_kJ_per_mol": -15.8}, "other_saddles_or_held_points": {"about": "These are the structures' own B3LYP-D4 energies, with no thermal terms, above the reactants' complex. None is on the paths above.", "list": [{"between": ["the reactants' complex", "intermediate 2"], "is_a_saddle": true, "energy_kJ_per_mol": 103.2, "changing_bonds_ang": ["B–F 2.11", "F–H 1.59"]}, {"between": ["the products' complex", "an adduct"], "is_a_saddle": true, "energy_kJ_per_mol": 116.6, "changing_bonds_ang": ["O–H 2.41"]}, {"between": ["the reactants' complex", "the products' complex"], "is_a_saddle": true, "energy_kJ_per_mol": 120.1, "changing_bonds_ang": ["O–H 1.11", "B–F 2.24", "F–H 1.25"]}, {"between": ["the reactants' complex", "an adduct"], "is_a_saddle": true, "energy_kJ_per_mol": 121.5, "changing_bonds_ang": ["O–H 1.12", "B–F 2.26", "F–H 1.24"]}, {"between": ["the products' complex", "intermediate 1"], "is_a_saddle": true, "energy_kJ_per_mol": 126.6, "changing_bonds_ang": ["O–B 2.40"]}, {"between": ["an adduct", "an adduct"], "is_a_saddle": true, "energy_kJ_per_mol": 132.5, "changing_bonds_ang": ["O–H 3.64"]}]}, "starts_in_the_search": 10095, "series": ["B–OSi(OH)₃, with OH or F on the centre, in which what changes is the number of F groups on the centre", "B(OH)₂ bound to a bridge, in which what changes is the group that leaves", "B(OH)₂–OSi(OH)₃ with each etchant"], "structures_ang": {"the separate cluster": ["O 2.422 1.452 0.560", "B 1.533 0.458 0.258", "O 1.956 -0.838 0.142", "O 0.203 0.745 0.060", "Si -1.135 -0.137 -0.262", "O -1.400 -1.011 1.094", "O -0.992 -1.056 -1.603", "O -2.360 0.864 -0.652", "H 2.009 2.328 0.617", "H 2.907 -0.954 0.293", "H -2.158 -1.614 1.121", "H -0.351 -1.783 -1.606", "H -2.633 1.546 -0.021"], "the reactants' complex": ["O 1.203 1.237 1.244", "Si 0.059 0.098 1.435", "O -1.350 0.837 1.791", "O 0.464 -0.860 2.688", "O -0.109 -0.833 0.101", "B -0.239 -0.880 -1.252", "O -0.054 0.271 -2.001", "O -0.545 -2.032 -1.910", "F 0.742 2.473 -1.198", "H 1.154 1.825 0.465", "H -2.161 0.311 1.863", "H 1.241 -1.435 2.622", "H -0.156 0.160 -2.960", "H -0.665 -2.791 -1.318", "H 0.417 1.621 -1.569"], "saddle 1": ["O -1.229 1.007 -0.632", "Si 0.415 0.756 -1.068", "O 0.521 0.408 -2.641", "O 1.228 2.144 -0.923", "O 0.772 -0.423 -0.057", "B 0.225 -0.972 1.171", "O 0.611 -0.227 2.305", "O 0.321 -2.372 1.301", "F -1.413 -0.676 0.987", "H -1.927 1.462 -1.135", "H 0.139 -0.414 -2.984", "H 1.348 2.551 -0.051", "H 0.397 -0.684 3.130", "H 0.127 -2.831 0.471", "H -1.533 0.273 0.125"], "intermediate 1": ["O 0.546 -1.884 -1.797", "Si 0.792 -0.667 -0.768", "O 0.178 0.795 -1.504", "O 2.399 -0.554 -0.680", "O -0.047 -0.654 0.573", "B -0.920 0.252 1.360", "O -2.242 -0.248 1.525", "O -0.372 0.610 2.623", "F -0.994 1.536 0.486", "H -0.352 -2.193 -1.991", "H 0.598 1.328 -2.205", "H 2.817 0.061 -0.057", "H -2.604 -0.590 0.697", "H 0.558 0.862 2.554", "H -0.357 1.345 -0.815"], "saddle 2": ["O 0.772 -0.286 -2.654", "Si 0.305 0.175 -1.186", "O 1.788 0.895 -0.500", "O -0.740 1.388 -1.402", "O -0.048 -0.938 -0.122", "B -0.696 -0.747 1.228", "O -0.993 0.671 1.350", "O -1.885 -1.550 1.370", "F 0.299 -1.155 2.196", "H 1.425 -0.995 -2.774", "H 2.268 1.640 -0.916", "H -1.217 1.615 -0.579", "H 1.931 0.918 0.469", "H -1.674 -2.494 1.391", "H -1.535 0.861 2.128"], "intermediate 2": ["O -0.947 2.181 1.442", "Si -0.214 0.760 1.131", "O 1.334 0.926 0.578", "O -0.270 0.016 2.582", "O -0.942 -0.033 -0.076", "B -0.502 -1.087 -0.938", "O -1.375 -1.456 -1.978", "O 0.861 -0.482 -1.624", "F -0.060 -2.225 -0.238", "H -1.067 2.813 0.718", "H 2.041 1.277 1.139", "H 0.106 -0.873 2.663", "H -1.798 -0.690 -2.392", "H 1.435 -1.145 -2.048", "H 1.398 0.019 -0.957"], "saddle 3": ["O 2.600 0.982 -0.058", "Si 1.052 0.716 -0.480", "O 1.039 -0.091 -1.895", "O 0.278 2.150 -0.509", "O 0.298 -0.274 0.599", "B -1.225 -0.535 0.989", "O -2.159 -0.236 -0.005", "O -0.859 -1.994 1.225", "F -1.499 0.112 2.179", "H 2.799 1.514 0.728", "H 1.462 0.298 -2.675", "H -0.678 2.170 -0.671", "H -2.043 -0.737 -0.824", "H 0.207 -1.454 0.793", "H -1.271 -2.619 0.605"], "the products' complex": ["O 2.753 -0.659 -0.416", "Si 1.206 -0.467 -0.884", "O 1.269 -0.884 -2.456", "O 0.620 1.043 -0.622", "O 0.135 -1.349 -0.010", "B -2.164 0.840 1.597", "O -1.939 -0.494 1.559", "O -1.484 1.822 0.960", "F -3.204 1.244 2.374", "H 3.000 -0.463 0.501", "H 0.458 -0.867 -2.986", "H 1.053 1.807 -1.033", "H 0.217 -2.315 0.027", "H -0.732 1.524 0.398", "H -1.188 -0.784 0.991"]}, "run_times": ["search by a learned potential (OrbMol-v2) plus a model of solvation, 2 runs (13 to 15 atoms): 172 to 911 s each on 16 vCPUs (AMD EPYC).", "convergence of saddles, with the descents to their ends, by B3LYP-D4 in C-PCM water, in PySCF, 9 runs (15 atoms): 227 to 471 s each on 4 vCPUs (AMD EPYC, Intel Xeon).", "relaxation of the lowest candidates by B3LYP-D4 in C-PCM water, in PySCF, 8 runs (2 to 15 atoms): 12 to 374 s each on 4 vCPUs (AMD EPYC).", "vibrations by B3LYP-D4 in C-PCM water, in PySCF, 8 runs (13 to 15 atoms): 135 to 237 s each on 16 vCPUs (AMD EPYC, Intel Xeon).", "def2-TZVPD single points in PySCF, in four functionals in SMD water, and in ωB97M-V also in C-PCM and a vacuum, 16 runs (2 to 15 atoms): 11 to 488 s each on 4 vCPUs (AMD EPYC, Intel Xeon).", "search by a learned potential (OrbMol-v2) plus a model of solvation, 3 runs (2 to 9 atoms): 11 to 208 s each on 4 vCPUs (AMD EPYC).", "vibrations by B3LYP-D4 in C-PCM water, in PySCF, 3 runs (2 to 9 atoms): 7 to 62 s each on 4 vCPUs (AMD EPYC)."]}